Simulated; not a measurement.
{"formula": "Ba14SrPt", "space_group": "Amm2", "property": "a calculation that gave no result", "of": {"calculation": "the analysis of the Fermi level", "settings": {"has_empty_d": true}}, "method": {"name": "the analysis of the Fermi level, for the crystal as relaxed in r²SCAN", "program": "dft"}, "notes": ["The remaining notes are on the crystal's structure and ground state.", "r²SCAN can give a metal moments that are too large, or that the real one lacks, and can choose the wrong order."], "caution": "The crystal's structure or ground state is in some doubt; see the notes after the results.", "structure": {"cell": {"a": 12.116, "b": 11.086, "c": 14.506}, "sites": [["Ba", "2a", 0, 0, 0], ["Ba", "2a", 0, 0, 0.4688], ["Ba", "4c", 0.2334, 0, 0.2352], ["Ba", "4c", 0.2846, 0, 0.8031], ["Ba", "4d", 0, 0.2133, 0.7324], ["Ba", "4e", 0.5, 0.236, 0.274], ["Ba", "8f", 0.3165, 0.1793, 0.5343], ["Sr", "2b", 0.5, 0, 0.032], ["Pt", "2b", 0.5, 0, 0.6642]], "relaxed_in": "r²SCAN", "starting_structure": "a calculated one from the Alexandria database"}, "ground_state": {"method": "r²SCAN", "program": "dft", "energy_above_hull_meV_per_atom": 73, "magnetic_order": "ferrimagnetic", "kind_of_order_is_decided_in_this_method": false}, "notes_on_the_results": {"notes": ["The DFT code has no result, since this run didn't finish.", "The remaining notes are on the crystal's structure and ground state.", "Started from a learned potential's guess instead, DFT relaxes the crystal into another form, with space group Cm and 63.97 Å³ per atom, which is 26 meV per atom lower, and which the energy above the hull doesn't count.", "Relaxing the crystal in its magnetic order failed or led to another order, so its structure is not its own minimum."]}, "run_times": {"this_calculation": ["r²SCAN single point with density of states, with its SCF unconverged (32 atoms, 36 k-points, 200-point k-mesh for the density of states, spin-polarised): 22 min on 16 vCPUs (AMD EPYC).", "r²SCAN single point with density of states, with its SCF unconverged, 2 runs (32 atoms, 96 k-points, 200-point k-mesh for the density of states, spin-polarised): 49 min to 2.1 h each on 32 vCPUs (Intel Xeon).", "r²SCAN single point with density of states (32 atoms, 36 k-points, 200-point k-mesh for the density of states, spin-polarised): 1.7 h on 32 vCPUs (Intel Xeon).", "r²SCAN single point with density of states, out of memory (32 atoms, 96 k-points, 200-point k-mesh for the density of states, spin-polarised): 4 s on 32 vCPUs (Intel Xeon).", "Together these used 156 vCPU-hours."]}}